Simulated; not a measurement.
{"formula": "LaMg5Ag4", "space_group": "P4/mmm", "property": "orbital make-up of the electronic states", "method": {"name": "r²SCAN, with Löwdin's projections of the states", "program": "our DFT code", "known_error": "In our tests on 61 crystals, our DFT code and VASP agreed within 0.05 eV on a centre and 1 point on a share nine times in ten, but another choice of orbitals often changes a share by 10 to 60% of itself, and typically moves a centre by 0.1 eV, or by 0.3 for an early metal's d and 0.7 for a metal's p."}, "notes": ["Our DFT code projects the states on free atoms' orbitals, made orthogonal by Löwdin's method, and our own script averages over energy, so counts and shares are approximate.", "A shell's centre is the mean energy of the middle 80% of its filled states, over all its element's atoms, and its marks are the means around their 10% and 90% points. Its count includes its share of the bonds, so a formally empty shell has one too.", "Energies are from the Fermi level, and states are counted down to −12 eV, or −17 for La 5d. A shell may have gaps between its marks, so its centre is a mean and needn't be a level. Weight in a distant band can pull a mark far out, and the centre too.", "Densities of states are of both spins, and are converged to about 5%, except beside narrow peaks and in dips. Those at the Fermi level are averaged over about 0.1 eV, so beside a steep edge they take in its tail.", "The d shell of La is wide enough to take in part of the neighbours' states, so its weight in the filled states and at the Fermi level can be too high.", "The f shell of La is empty in the free atom, so its count is mixed in from other states, and its weight in the filled states and at the Fermi level depends much on the projection."], "caution": "Some of these results are doubtful; see the notes after them.", "structure": {"cell": {"a": 3.322, "c": 18.487}, "sites": [["La", "1a", 0, 0, 0], ["Mg", "1d", 0.5, 0.5, 0.5], ["Mg", "2h", 0.5, 0.5, 0.1446], ["Mg", "2h", 0.5, 0.5, 0.3221], ["Ag", "2g", 0, 0, 0.2326], ["Ag", "2g", 0, 0, 0.4116]], "relaxed_in": "r²SCAN", "starting_structure": "a calculated one from the Alexandria database"}, "values": {"filled_shells": {"La 5d": {"electrons_per_atom": 2.8, "centre_eV": -1.17, "lower_mark_eV": -2.8, "upper_mark_eV": -0.2}, "La 4f": {"electrons_per_atom": 0.1, "centre_eV": -0.65, "lower_mark_eV": -1.8, "upper_mark_eV": -0.1}, "Ag 4d": {"electrons_per_atom": 9.9, "centre_eV": -5.33, "lower_mark_eV": -6.0, "upper_mark_eV": -4.7}}, "states_at_the_fermi_level_per_eV_per_atom": 0.49, "mean_states_per_eV_per_atom_in_ranges_from_the_fermi_level": {"−1.5 to 0 eV": 0.42, "−0.3 to 0 eV": 0.48, "0 to 0.3 eV": 0.47, "0 to 1.5 eV": 0.4}, "shares_at_the_fermi_level_percent": {"La 5d": 34, "La 4f": 4, "Ag 4d": 2, "the rest": 60}, "states_at_the_fermi_level_per_eV_per_atom_of_its_element": {"La 5d": 1.68, "La 4f": 0.2, "Ag 4d": 0.028}}, "ground_state": {"method": "r²SCAN", "program": "our DFT code", "energy_above_hull_meV_per_atom": 44, "magnetic_order": "none"}, "notes_on_the_results": {"notes": ["Within 1.5 eV of the Fermi level the density of states, per eV and atom and averaged over about 0.1 eV, is highest (0.51) at +0.05 eV. Within 1.5 eV of the Fermi level it is lowest (0.35) at +0.60 eV.", "The rest of the states lies in shells that aren't named, such as most elements' outer s, or in no orbital, as between the atoms. At the Fermi level it is so large that the named shells are a poor description. Most metals' empty p shells aren't projected on, so their neighbours' counts and shares take in part of that weight."]}, "run_times": {"this_property": ["Our DFT code, r²SCAN single point with density of states (10 atoms, 363 k-points, 1,600-point k-mesh for the density of states): 21 s on 16 vCPUs (AMD EPYC)."]}}